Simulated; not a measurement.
{"formula": "BaTbIO6", "space_group": "P312", "property": "relaxed structure and formation energy", "method": {"name": "r²SCAN", "program": "our DFT code", "known_error": "On compounds of trivalent lanthanides with 4f in the core in our tests, it missed measured volumes by 1.5% and five formation enthalpies by 0.1 eV per atom on average. Its competing phases and elements may have used any of our builds. Put on one zero, their energies agreed within 0.13 meV per atom in nine of ten, but about one magnetic run in fifty ended in another state."}, "notes": ["A learned potential took the relaxation's first steps, and DFT finished it. No distortion of lower symmetry was looked for, except any that an order of spins or orbitals brings, so the crystal may be unstable against one.", "The values with spin–orbit coupling rest on a further run, with no atom moved. All the others leave it out. In our tests on six compounds, our DFT code and VASP differed by 0.01 eV per atom on average in the coupling's effect on the formation energy.", "The hull is built from a list of measured and predicted phases of these elements, in the same method. Most of those were relaxed by a learned potential and then loosely by DFT, which in a few left the potential's cell as it was.", "Our list of phases has no other structure of this formula, so none was compared.", "Tb is calculated as trivalent, with its 4f electrons held in the core, so their moment and levels are left out. Its PAW file is pslibrary's, regenerated with an added f projector that was set by agreement with VASP.", "Holding 4f in the core leaves false steps in formation energy from one lanthanide to the next. In our tests against measurement, and relative to La₂O₃, the sesquioxides in plain r²SCAN are bound too weakly by 0.4 eV for each Pr, 0.25 for Nd and 0.1 for Sm, and too strongly by up to 0.1 for Tb to Er and 0.2 for Tm. Gd's and Lu's, with 4f in the valence, are 0.15 and 0.2 too weak on that scale. The steps are smaller in alloys. The energy above the hull mostly cancels these steps. A frozen 4f shell overstates the lanthanides' contraction. In our r²SCAN tests against measured cells, insulators' volumes were typically 2% too large with Pr or Nd and 1 to 2% too small with Dy to Tm, against 0.5% too large with Y, La or Lu. Tb's filled 4f level can really lie above the anions' bands, and narrow the gap greatly. Tb₂O₃'s measured optical gap is 3.8 eV (quoted by Gillen et al., arXiv:1208.0503), while in our test HSE06 gave 5.1 with Tb's 4f shell frozen.", "The gap in r²SCAN is usually too narrow, unless a real 4f level lies inside it.", "Its values with spin–orbit coupling are our DFT code's without it, plus the changes that VASP finds in r²SCAN, since our DFT code can't add it with our PAW files that hold 4f electrons in the core."], "structure": {"cell": {"a": 5.651, "c": 5.52}, "sites": [["Ba", "1a", 0, 0, 0], ["Tb", "1d", "1/3", "2/3", 0.5], ["I", "1f", "2/3", "1/3", 0.5], ["O", "6l", 0.4021, 0.0505, 0.6956]], "relaxed_in": "r²SCAN", "before_relaxation": {"source": "a calculated one from the Alexandria database", "space_group": "P312", "cell": {"a": 5.702, "c": 5.597}, "sites": [["Ba", "1a", 0, 0, 0], ["Tb", "1d", "1/3", "2/3", 0.5], ["I", "1f", "2/3", "1/3", 0.5], ["O", "6l", 0.4021, 0.0486, 0.6956]]}}, "values": {"formation_energy_eV_per_atom": -2.064, "energy_above_hull_meV_per_atom": 1, "band_gap_eV": 2.94, "gap_is_direct": true, "least_direct_gap_eV": 2.94, "density_g_per_cm3": 5.65, "volume_Å3_per_atom": 16.96, "magnetic_order_without_4f_moments": "none", "formation_energy_with_spin_orbit_eV_per_atom": -2.054, "band_gap_with_spin_orbit_eV": 2.93, "least_direct_gap_with_spin_orbit_eV": 2.93, "dimensions_of_bonding": 3, "is_polar": false, "nearest_neighbours_Å": {"I–O": 1.89, "Tb–O": 2.28, "Ba–O": 2.72}, "neighbours": {"Ba": "6 O at 2.72 Å [BaO₆ octahedron, angles 86 to 102°]", "Tb": "6 O at 2.28 Å", "I": "6 O at 1.89 Å [IO₆ octahedron, angles 86 to 93°]", "O": "1 I at 1.89 Å, 1 Tb at 2.28 Å and 1 Ba at 2.72 Å"}, "lowest_mixture_of_other_formulas": [{"formula": "Tb6IO12", "space_group": "R-3", "share_of_atoms": 0.352, "formation_energy_eV_per_atom": -3.175, "structure_is_from": "Alexandria"}, {"formula": "Ba5I2O12", "space_group": "Pnma", "share_of_atoms": 0.308, "formation_energy_eV_per_atom": -2.07, "structure_is_from": "the Materials Project"}, {"formula": "Ba(IO3)2", "space_group": "C2/c", "share_of_atoms": 0.271, "formation_energy_eV_per_atom": -1.139, "structure_is_from": "the Materials Project"}, {"formula": "O2", "space_group": "C2/m", "share_of_atoms": 0.069, "formation_energy_eV_per_atom": -0.028, "structure_is_from": "the Materials Project"}], "energy_above_that_mixture_meV_per_atom": 1}, "notes_on_the_results": {"notes": ["Through its 6 O, Ba shares corners with 6 Tb and 6 I. Through its 6 O, Tb shares edges with 3 I, and corners with 6 Ba. Through its 6 O, I shares edges with 3 Tb, and corners with 6 Ba.", "The formation energy is relative to bcc Ba, hcp Tb (taken without spin, though weak 5d moments would lower that metal by about 20 meV per atom in r²SCAN with 4f frozen), solid I₂ and O₂ molecules.", "The relaxed crystal is itself among the listed phases, one from Alexandria.", "No moments survive from a start with parallel spins.", "The band gap is direct, at Γ.", "In VASP's r²SCAN, the gap with spin–orbit coupling is 2.91 eV, against 2.92 eV without it."]}, "run_times": {"relaxation_and_ground_state": ["The learned potential PET-OMat, first guess at the structure, which DFT may not use (9 atoms): 10 s on 4 vCPUs (AMD EPYC).", "Our DFT code, r²SCAN single point, 2 runs (9 atoms): 13 s (4×4×4 k-mesh, spin-polarised) and 16 s (7×7×7 k-mesh) on 4 vCPUs.", "Our DFT code, r²SCAN relaxation (9 atoms, 4×4×4 k-mesh, 4 steps): 9 s on 4 vCPUs (AMD EPYC).", "Our DFT code, r²SCAN single point with band energies, 2 runs (9 atoms, 4×4×4 k-mesh): 8 s (bands at 3 k-points) and 12 s (bands at 65 k-points) on 4 vCPUs (Intel Xeon)."]}}